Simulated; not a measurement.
{"material": "W(110) on LiCl(001) (rock salt structure)", "family": "metal films on oxides and halides", "design": {"metal": "W(110)", "substrate": "LiCl(001)"}, "interface": "W(110) on LiCl(001) (rock salt structure)", "metal_structure": "bcc", "model": "A clean film on a clean face, at 0 K. It is strained to a common cell with at least six of its atoms to a layer, and never to a smaller one or a multiple of that, even where the two lattices match, so it usually meets the face at many different sites. The work of adhesion is the work to part them, or twice the metal's surface energy if that is less. The contact angle follows from it by the Young–Dupré equation.", "method": "r²SCAN+rVV10 with PAW at 450 eV, in the DFT code. The learned potential PET-MAD searched for the face's reconstruction and the film's placing, and DFT relaxed the lowest that it found, with the ceramic's lower half held and the film's outer layers rigid. There is no dipole correction. Each material's crystal and surface energy, and an insulator's band edges, were calculated once beforehand, and aren't among this design's timed runs.", "check_against_measurements": {"summary": "The work of adhesion was compared with published wetting, mostly read at second hand (Harding 1970, Ogino 1973, Li 1992, Gladkikh 2015, and others). Nearly all is of liquid drops, whose works were divided by 0.78, the median ratio of the liquids' measured tensions to the calculated surface energies. On 46 pairs, changes were 0.73 J/m² off, against 0.84 for predicting none, but changes of substrate alone were no better than predicting none, and Fe, Co and Ni on silica came out about 1 J/m² too low. So the least change is supported only for a change of metal. A single contact angle, fitted to all pairs, does better, at 0.60. Pairs that reacted in the laboratory were left out, though some are allowed here, such as Ti on MgO. The angle was not scored, and the height and the barrier are unchecked. Three pairs that were found later, on Y₂O₃ and BaTiO₃, were missed by 0.4 to 0.6 J/m², and leave those figures nearly as they are. Only 16 of the listed crystals were compared, so the rest are unchecked, as are films of Sb, Bi and compounds.", "properties": {"work of adhesion": {"bar": "missed, with an error in a change of 0.73 J/m² where at most 0.45 was allowed, and 73% of signs right where 80% were needed", "least_change_taken_as_resolved": "0.8 J/m²"}}, "failed": {"a work of adhesion's change between two substrates": "an error in a change of 0.68 J/m², against a bar of 0.45 and 0.60 for predicting no change"}}, "work_of_adhesion_J_per_m2": 0.46, "work_to_part_J_per_m2": 0.46, "work_to_part_before_sides_relax_J_per_m2": 0.59, "work_to_part_by_PET_MAD_J_per_m2": 0.16, "given_back_as_sides_relax_J_per_m2": {"film": 0.09, "ceramic": 0.04}, "contact_angle_degrees": 152, "metal_surface_energy_J_per_m2": 3.91, "ceramic_surface_energy_mean_of_both_faces_J_per_m2": 0.29, "first_layer_above_highest_ceramic_atom_angstrom": 2.88, "first_layer_to_nearest_ceramic_atom": {"W–Cl": {"least_angstrom": 2.82, "mean_angstrom": 3.26, "film_atoms": 13, "film_atoms_near_the_least": 7, "near_means_within_angstrom": 0.35}, "W–Li": {"least_angstrom": 3.09, "mean_angstrom": 3.27, "film_atoms": 13, "film_atoms_near_the_least": 10, "near_means_within_angstrom": 0.35}}, "in_the_top_angstrom_of_a_cell_of_the_bare_face": "1 Cl and 1 Li", "area_angstrom2": 90.3, "film_principal_strains": [0.0064, -0.023], "angle_as_laid_between_film_shortest_in_plane_bond_and_face_shortest_repeat_degrees": 24.0, "k_mesh": [3, 2, 1], "electron_barrier_with_HSE06_edges_eV": 3.6, "ceramic_HSE06_gap_on_its_mesh_eV": 7.91, "barrier_range_over_the_middle_atoms_eV": 0.21, "barrier_definition": "The bulk's HSE06 conduction edge, lined up on the electrostatic potential at the slab's middle atoms, less the slab's r²SCAN+rVV10 Fermi level. The range is the span of those atoms' line-ups. That span is between single sites of a thin, relaxed slab, and isn't the mean's error. In 173 test designs the innermost atoms alone moved the mean by at most about 0.25 eV.", "bulk_HSE06_and_r2SCAN_edges_seconds_on_16_CPUs": 10, "crystals": ["LiCl is indexed in Fm-3m, with a = 5.080 Å, as DFT relaxed it. It started from the Crystallography Open Database's entry 1010326, which PET-MAD relaxed first."], "structure_relaxed_by_PET_MAD": {"cell_angstrom": [[3.592, 7.184, 0.0], [-10.776, 3.592, 0.0], [0.0, 0.0, 28.41]], "elements": ["Cl", "Cl", "Cl", "Cl", "Cl", "Cl", "Cl", "Li", "Li", "Li", "Li", "Li", "Li", "Li", "Cl", "Cl", "Cl", "Cl", "Cl", "Cl", "Cl", "Li", "Li", "Li", "Li", "Li", "Li", "Li", "Cl", "Cl", "Cl", "Cl", "Cl", "Cl", "Cl", "Li", "Li", "Li", "Li", "Li", "Li", "Li", "Cl", "Cl", "Cl", "Cl", "Cl", "Cl", "Cl", "Li", "Li", "Li", "Li", "Li", "Li", "Li", "W", "W", "W", "W", "W", "W", "W", "W", "W", "W", "W", "W", "W", "W", "W", "W", "W", "W", "W", "W", "W", "W", "W", "W", "W", "W", "W", "W", "W", "W", "W", "W", "W", "W", "W", "W", "W", "W", "W", "W", "W", "W", "W", "W", "W", "W", "W", "W", "W", "W", "W", "W"], "positions_angstrom": [[-5.389, 5.385, 5.5], [-5.389, 8.977, 5.5], [-1.797, 5.385, 5.5], [-1.797, 8.977, 5.5], [-8.981, 5.385, 5.5], [1.795, 5.385, 5.5], [-1.797, 1.793, 5.5], [-7.186, 3.589, 5.667], [-7.186, 7.181, 5.667], [-3.594, 3.589, 5.667], [-3.594, 7.181, 5.667], [3.59, 7.181, 5.667], [-0.002, 3.589, 5.667], [-0.002, 7.181, 5.667], [-7.184, 3.592, 8.105], [-7.184, 7.184, 8.105], [-3.592, 3.592, 8.105], [-3.592, 7.184, 8.105], [0.0, 0.0, 8.105], [-0.0, 3.592, 8.105], [-0.0, 7.184, 8.105], [-5.388, 5.388, 8.105], [-5.388, 8.98, 8.105], [-1.796, 5.388, 8.105], [-5.388, 1.796, 8.105], [-8.98, 5.388, 8.105], [1.796, 5.388, 8.105], [-1.796, 1.796, 8.105], [-5.41, 5.38, 10.716], [-5.364, 8.994, 10.753], [-1.777, 5.375, 10.769], [-5.412, 1.814, 10.768], [-8.981, 5.39, 10.808], [1.772, 5.376, 10.748], [-1.768, 1.809, 10.717], [-7.195, 3.595, 10.513], [-7.206, 7.191, 10.6], [-3.591, 3.595, 10.59], [-3.569, 7.187, 10.599], [0.019, 0.002, 10.6], [0.006, 3.601, 10.507], [-0.028, 7.192, 10.609], [-7.113, 3.597, 13.701], [-7.192, 7.198, 13.291], [-3.574, 3.594, 13.284], [-3.624, 7.151, 13.352], [3.611, 7.175, 13.299], [-0.038, 3.598, 13.728], [0.026, 7.222, 13.308], [-5.32, 5.382, 13.148], [-5.502, 8.991, 13.256], [-1.886, 5.474, 13.38], [-1.708, 8.893, 13.372], [-8.972, 5.38, 13.447], [1.899, 5.372, 13.245], [-1.87, 1.786, 13.153], [-8.82, 12.434, 16.345], [-10.738, 14.37, 16.121], [-2.432, 9.681, 16.236], [-4.41, 11.61, 16.198], [-6.291, 13.542, 16.196], [-8.268, 15.47, 16.231], [-10.169, 17.413, 16.161], [-1.881, 12.716, 16.346], [-3.827, 14.644, 16.136], [-5.741, 16.573, 16.332], [-11.304, 11.326, 16.164], [-1.366, 15.761, 16.328], [-6.868, 10.505, 16.137], [-9.077, 10.916, 18.435], [-11.023, 12.855, 18.413], [-2.707, 8.148, 18.412], [-4.67, 10.098, 18.424], [-6.579, 12.017, 18.416], [-8.533, 13.964, 18.422], [-10.448, 15.888, 18.413], [-2.163, 11.188, 18.423], [-4.118, 13.134, 18.417], [-6.027, 15.053, 18.423], [-7.989, 17.003, 18.412], [-1.62, 14.234, 18.434], [-3.551, 16.167, 18.424], [-8.802, 12.438, 20.675], [-10.736, 14.372, 20.675], [-2.446, 9.674, 20.675], [-4.381, 11.609, 20.675], [-6.315, 13.543, 20.675], [-8.249, 15.477, 20.675], [-10.183, 17.411, 20.675], [-1.894, 12.714, 20.675], [-3.828, 14.648, 20.675], [-5.762, 16.582, 20.675], [-11.288, 11.332, 20.675], [-1.341, 15.753, 20.675], [-6.867, 10.504, 20.675], [-9.078, 10.918, 22.91], [-11.012, 12.852, 22.91], [-2.723, 8.155, 22.91], [-4.657, 10.089, 22.91], [-6.591, 12.023, 22.91], [-8.525, 13.957, 22.91], [-10.459, 15.891, 22.91], [-2.17, 11.194, 22.91], [-4.104, 13.128, 22.91], [-6.038, 15.062, 22.91], [-7.973, 16.997, 22.91], [-1.618, 14.234, 22.91], [-3.552, 16.168, 22.91]]}, "structure_relaxed_by_DFT": {"cell_angstrom": [[3.592, 7.184, 0.0], [-10.776, 3.592, 0.0], [0.0, 0.0, 28.41]], "elements": ["Cl", "Cl", "Cl", "Cl", "Cl", "Cl", "Cl", "Li", "Li", "Li", "Li", "Li", "Li", "Li", "Cl", "Cl", "Cl", "Cl", "Cl", "Cl", "Cl", "Li", "Li", "Li", "Li", "Li", "Li", "Li", "Cl", "Cl", "Cl", "Cl", "Cl", "Cl", "Cl", "Li", "Li", "Li", "Li", "Li", "Li", "Li", "Cl", "Cl", "Cl", "Cl", "Cl", "Cl", "Cl", "Li", "Li", "Li", "Li", "Li", "Li", "Li", "W", "W", "W", "W", "W", "W", "W", "W", "W", "W", "W", "W", "W", "W", "W", "W", "W", "W", "W", "W", "W", "W", "W", "W", "W", "W", "W", "W", "W", "W", "W", "W", "W", "W", "W", "W", "W", "W", "W", "W", "W", "W", "W", "W", "W", "W", "W", "W", "W", "W", "W", "W"], "positions_angstrom": [[-5.389, 5.385, 5.5], [-5.389, 8.977, 5.5], [-1.797, 5.385, 5.5], [-1.797, 8.977, 5.5], [-8.981, 5.385, 5.5], [1.795, 5.385, 5.5], [-1.797, 1.793, 5.5], [-7.186, 3.589, 5.667], [-7.186, 7.181, 5.667], [-3.594, 3.589, 5.667], [-3.594, 7.181, 5.667], [3.59, 7.181, 5.667], [-0.002, 3.589, 5.667], [-0.002, 7.181, 5.667], [-7.184, 3.592, 8.105], [-7.184, 7.184, 8.105], [-3.592, 3.592, 8.105], [-3.592, 7.184, 8.105], [0.0, 0.0, 8.105], [0.0, 3.592, 8.105], [0.0, 7.184, 8.105], [-5.388, 5.388, 8.105], [-5.388, 8.98, 8.105], [-1.796, 5.388, 8.105], [-5.388, 1.796, 8.105], [-8.98, 5.388, 8.105], [1.796, 5.388, 8.105], [-1.796, 1.796, 8.105], [-5.385, 5.399, 10.644], [-5.388, 8.983, 10.658], [-1.784, 5.378, 10.674], [-5.392, 1.81, 10.664], [-8.987, 5.401, 10.664], [1.789, 5.39, 10.666], [-1.789, 1.801, 10.658], [-7.194, 3.604, 10.696], [-7.185, 7.196, 10.635], [-3.592, 3.597, 10.626], [-3.579, 7.189, 10.631], [0.01, -0.003, 10.64], [0.008, 3.59, 10.659], [-0.014, 7.194, 10.652], [-7.204, 3.649, 13.159], [-7.164, 7.224, 13.23], [-3.589, 3.603, 13.219], [-3.6, 7.158, 13.214], [3.572, 7.156, 13.23], [0.034, 3.538, 13.266], [0.0, 7.228, 13.205], [-5.372, 5.369, 13.14], [-5.433, 9.067, 13.218], [-1.834, 5.45, 13.261], [-1.764, 8.944, 13.244], [-8.981, 5.388, 13.251], [1.843, 5.315, 13.204], [-1.836, 1.834, 13.158], [-8.81, 12.428, 16.256], [-10.738, 14.36, 16.038], [-2.445, 9.666, 16.207], [-4.378, 11.586, 16.128], [-6.321, 13.547, 16.128], [-8.254, 15.467, 16.199], [-10.19, 17.411, 16.098], [-1.895, 12.701, 16.256], [-3.827, 14.633, 16.044], [-5.756, 16.578, 16.239], [-11.287, 11.314, 16.088], [-1.348, 15.74, 16.229], [-6.871, 10.501, 16.05], [-9.076, 10.907, 18.35], [-11.019, 12.844, 18.326], [-2.713, 8.137, 18.331], [-4.674, 10.088, 18.333], [-6.58, 12.009, 18.319], [-8.535, 13.953, 18.345], [-10.456, 15.878, 18.325], [-2.164, 11.18, 18.348], [-4.121, 13.123, 18.317], [-6.026, 15.044, 18.335], [-7.988, 16.994, 18.329], [-1.625, 14.227, 18.349], [-3.553, 16.158, 18.325], [-8.804, 12.428, 20.589], [-10.738, 14.362, 20.589], [-2.449, 9.665, 20.589], [-4.383, 11.599, 20.589], [-6.317, 13.533, 20.589], [-8.251, 15.467, 20.589], [-10.185, 17.402, 20.589], [-1.896, 12.704, 20.589], [-3.83, 14.638, 20.589], [-5.764, 16.573, 20.589], [-11.291, 11.323, 20.589], [-1.344, 15.744, 20.589], [-6.87, 10.494, 20.589], [-9.08, 10.908, 22.825], [-11.014, 12.842, 22.825], [-2.725, 8.145, 22.825], [-4.659, 10.079, 22.825], [-6.593, 12.014, 22.825], [-8.528, 13.948, 22.825], [-10.462, 15.882, 22.825], [-2.172, 11.185, 22.825], [-4.107, 13.119, 22.825], [-6.041, 15.053, 22.825], [-7.975, 16.987, 22.825], [-1.62, 14.224, 22.825], [-3.554, 16.158, 22.825]]}, "run_times": ["search of a film's placings with PET-MAD (108 atoms): 96 s on 16 vCPUs (AMD EPYC).", "r²SCAN+rVV10 relaxation of a slab, 5 runs (52 to 108 atoms): 44 to 233 s each on 16 vCPUs (AMD EPYC, Intel Xeon).", "r²SCAN+rVV10 levels of a slab (108 atoms): 49 s on 16 vCPUs (AMD EPYC)."]}